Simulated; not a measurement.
{"formula": "MgHfO3", "space_group": "Pnma", "property": "Bader charges", "method": {"name": "r²SCAN, with Bader's analysis of the density", "program": "our DFT code", "known_error": "In our tests on over 100 crystals, our DFT code's and VASP's mean charges of an element differed by 0.01 e in the median, and by about 0.3 e at most, in perchlorates, where our DFT code's match a calculation with all the electrons."}, "notes": ["A Bader charge is not an oxidation state: in a salt it's usually smaller, and in an alloy it also counts how the atoms share the space.", "Our own script averages the atoms' charges, and gives any maximum of the density on a bond between two like atoms of a non-metal or metalloid to those atoms.", "The values leave out spin–orbit coupling.", "The remaining notes are on the crystal's structure and ground state.", "The gap in r²SCAN is typically 20 to 30% too narrow, by our tests."], "caution": "The crystal's structure or ground state is in some doubt; see the notes after the results.", "structure": {"cell": {"a": 5.463, "b": 7.788, "c": 5.299}, "sites": [["Mg", "4c", 0.0385, 0.25, 0.4973], ["Hf", "4a", 0, 0, 0], ["O", "4c", 0.4188, 0.25, 0.3683], ["O", "8d", 0.1745, 0.5705, 0.3308]], "relaxed_in": "r²SCAN", "starting_structure": "a guess, made by putting other elements into another crystal's structure, and relaxing or resizing it with learned potentials"}, "values": {"mean_charges_e": {"Mg": 1.76, "Hf": 2.71, "O": -1.49}, "mean_basin_volumes_Å3": {"Mg": 5.1, "Hf": 9.8, "O": 13.8}}, "ground_state": {"method": "r²SCAN", "program": "our DFT code", "energy_above_hull_meV_per_atom": 108, "magnetic_order": "none"}, "notes_on_the_results": {"notes": ["The remaining notes are on the crystal's structure and ground state.", "Another structure of this formula, one from Alexandria in space group R3c, lies 76 meV per atom below the crystal."]}, "run_times": {"this_property": ["Our DFT code, r²SCAN single point with Bader charges (20 atoms, 200 k-points): 33 s on 4 vCPUs (AMD EPYC)."]}}